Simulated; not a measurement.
{"step": "SiCl2F* → SiClF* + Cl*", "face": "CsCl-type RuSi(110)", "about": "Part of a network of reactions for the thermal atomic layer deposition of RuSi on itself. The slab was cut from the crystal at rev-vdW-DF2's lattice (a = 2.931 Å), and is 6.3 Å thick, with its lowest 50% of atoms held and Ru and Si outermost. In rev-vdW-DF2 it had the lowest surface energy of 8 endings of 5 low-index faces that aren't polar, each in its smallest cell, at chemical potentials midway between those of the film's equilibria with its two neighbouring solids. In rev-vdW-DF2's tests of this slab with Cl, CO and an adatom, a finer k-mesh than the energies' moved an energy of adsorption by up to 0.03 eV (1.5%), a wider cell (where the site was the same) by 0.02 eV (1.1%), and more held layers by 0.04 eV (2.2%), where the percentages are of those energies' mean size. The film is taken to be this form of the crystal, though it may grow in another, or be amorphous.", "method": "Plane-wave PAW DFT in our DFT code. rev-vdW-DF2 made the structures and vibrations, from starts that learned potentials proposed, and r²SCAN+rVV10, optB88-vdW and RPBE are single points on those structures. optB88-vdW is close kin to rev-vdW-DF2, so their agreement shows little, and RPBE has no dispersion, so it binds large fragments too weakly. A star marks what is adsorbed. Each fragment is alone in its cell on a clean face, where a film that grows is crowded and rough. Energies are electronic, with no zero-point energy unless they say so. The slab is Ru32Si32, with its lowest 32 atoms held, in a cell of 0.97 nm² by 22.5 Å, with a dipole correction. Its k-mesh is 2×2 shifted for structures and 3×3 for energies, which are extrapolated from a Gaussian smearing of 0.2 eV. Each energy had a search for lower electronic states. rev-vdW-DF2's also tested for a magnet, and the other methods have spin only where it found one. Wavenumbers are with the slab held still, so by the reduced mass the stretch of a bond to one of its atoms is too low, by up to about half where that atom is much the lighter. Reactants and products are each at their lowest found, and apart, from runs that aren't among those timed here. Atoms count as bonded within 1.22 times the sum of their covalent radii plus 0.1 Å, and hollows of different stacking aren't told apart.", "search": "The learned potential PET-MAD began 18 scans and 40 guesses with the bonds half made, and refined the lowest, which it also tried at 24 other places. Another learned potential climbed from 32 copies of the lowest tops. DFT tried 3 of the lowest paths, and a lower one may exist. Moves between sites and conformers are taken to be faster than the step. One calculator jumped between all these structures, which is the likely cause of any warning on its trajectory's energy.", "known_errors": ["Against 15 barriers of small molecules on Ru, Rh, Ir and NiAl, derived from measurements (three are those of functionals that match molecular beams, one of them RPBE), the mean absolute error was 0.41 eV (46% of the mean size) in rev-vdW-DF2, 0.50 (55%) in r²SCAN+rVV10, 0.35 (39%) in optB88-vdW and 0.16 (18%) in RPBE. On average rev-vdW-DF2 put the 7 from the gas 0.56 eV (77%) too low, the 5 splittings on the surface 0.29 eV (31%) too low and the 3 recombinations 0.28 eV (22%) too high. In rev-vdW-DF2, 29 differences between them of over 0.2 eV (0.87 on average) were 58% off, and 86% had the right sign. So rev-vdW-DF2 missed our pass mark (0.2 eV and 25%, with differences under 50% off and 85% right in sign). RPBE met it. Trends between faces are barely tested. No measured case had a halogen, a precursor or a large ligand, or was on Mo or a silicide.", "A random 162 steps were searched again on PET-MAD alone, about three times as hard and from another seed. In rev-vdW-DF2 its top was over 0.1 eV lower (about 14% of a typical barrier) in 24, and that much higher in 11. Only 10 of the lower ones were converged saddles that lead to the products, and those were at most 0.5 eV lower.", "As a test of the program alone, VASP made r²SCAN+rVV10 single points on the same structures for 1099 steps of smaller fragments without spin. Its barriers differed from our DFT code's by a mean 0.004 eV (0.6% of their mean size), and by at most 0.03."], "outcome": "The top is a saddle that was converged on DFT's forces, with a negative curvature along its mode. DFT relaxations from its two sides gave the structures before and after it. Those could stop at 0.05 eV/Å, so either may be a shelf and no true minimum. The saddle's mode hardly changes the reacting Si–Cl distance, so it's mainly another motion, such as a turn, a slide or an approach to the slab.", "top_above_the_reactants_eV": {"rev-vdW-DF2": 0.87, "r²SCAN+rVV10": 0.99, "optB88-vdW": 0.9, "RPBE": 0.91, "range": "0.12 eV, 13% of their mean size (0.12 eV without RPBE)"}, "reaction_energy_eV": {"rev-vdW-DF2": 0.43, "r²SCAN+rVV10": 0.53, "optB88-vdW": 0.49, "RPBE": 0.48, "range": "0.10 eV, 21% of their mean size (0.10 eV without RPBE)", "signs": "agree"}, "rates": {"about": "By transition-state theory, at kT/h over the highest in free energy of the top and the two sides, with no tunnelling, diffusion or count of equivalent paths. Where two fragments meet, a constant is per site, and is to be multiplied by both coverages. The adsorbate's atoms vibrate harmonically on a rigid slab, with imaginary modes and those under 50 cm⁻¹ raised to that, which understates the entropy of what is loosely bound.", "°C": [200, 300, 400], "forward": {"rev-vdW-DF2_zero_point_change_to_the_top_eV": -0.02, "rev-vdW-DF2_prefactor_over_the_top_at_300_°C_per_s": "1.4e+13", "log10_rate_constant_per_s": {"rev-vdW-DF2": [4.1, 5.7, 6.8], "r²SCAN+rVV10": [2.9, 4.7, 6.0], "optB88-vdW": [3.8, 5.4, 6.6], "RPBE": [3.7, 5.4, 6.6], "range": [1.2, 1.0, 0.8], "range_without_RPBE": [1.2, 1.0, 0.8]}}, "backward": {"rev-vdW-DF2_zero_point_change_to_the_top_eV": 0.0, "rev-vdW-DF2_prefactor_over_the_top_at_300_°C_per_s": "3.5e+12", "log10_rate_constant_per_s": {"rev-vdW-DF2": [7.8, 8.7, 9.3], "r²SCAN+rVV10": [7.7, 8.5, 9.1], "optB88-vdW": [8.1, 8.9, 9.5], "RPBE": [8.0, 8.8, 9.4], "range": [0.4, 0.4, 0.4], "range_without_RPBE": [0.4, 0.4, 0.4]}}}, "in_rev-vdW-DF2": {"apart": {"SiCl2F*": "Si to 1 Ru; Cl to 1 Ru", "Cl*": "Cl to 2 Ru", "SiClF*": "Si to 2 Ru and 2 Si"}, "along_the_path": {"before": {"eV_against_the_top_on_the_structures_mesh": -0.54, "parting_Si2–Cl3_Å": 2.29, "bonded": "Si to 1 Ru; Cl to 1 Ru"}, "top": {"eV_against_the_top_on_the_structures_mesh": 0.0, "parting_Si2–Cl3_Å": 4.46, "bonded": "Si to 1 Ru; Cl to 2 Ru"}, "after": {"eV_against_the_top_on_the_structures_mesh": -0.36, "parting_Si2–Cl3_Å": 4.79, "bonded": "Si to 2 Ru and 2 Si; Cl to 2 Ru and 1 Si"}}, "at_the_top": {"bonds_to_the_slab_Å": {"Si2–Ru(s)": [2.25], "Cl3–Ru(s)": [2.55, 2.62]}, "own_bonds_Å": {"F1–Si2": 1.6, "Si2–Cl4": 2.06}, "bader_charge_e": -0.23, "bader_charges_e": {"F1": -0.85, "Si2": 1.82, "Cl3": -0.48, "Cl4": -0.72}, "work_function_eV": {"clean": 5.14, "with_it": 5.37}, "d_band_centre_of_the_bonded_atoms_when_clean_eV": -1.33, "largest_move_of_a_slab_atom_Å": 0.15, "wavenumbers_cm-1": "19i 27 39 50 79 124 183 192 221 306 547 849", "structure_Å": "F1 0.00 0.00 3.08; Si2 0.32 -1.27 2.15; Cl3 -2.77 1.94 2.08; Cl4 1.28 -2.52 3.47; Ru(s) -0.22 -1.59 -0.02; Ru(s) -1.91 3.15 -0.09; Ru(s) -3.54 0.85 -0.10"}}, "run_times": ["a search for a fragment's poses with the learned potential PET-MAD (68 atoms): 199 s on 16 vCPUs (AMD EPYC).", "a search for a step's saddles with the learned potential PET-MAD (68 atoms): 842 s on 16 vCPUs (AMD EPYC).", "rev-vdW-DF2 search for a saddle and its ends in our DFT code, with the learned potential PET-MAD choosing the steps, 3 runs (68 atoms): 614 to 852 s each on 16 vCPUs (AMD EPYC, Intel Xeon).", "rev-vdW-DF2 relaxation of a slab in our DFT code (64 atoms): 22 s on 16 vCPUs (AMD EPYC).", "rev-vdW-DF2 single point on a slab in our DFT code, with a search for lower electronic states, 3 runs (64 to 68 atoms): 13 to 177 s each on 16 vCPUs (AMD EPYC).", "r²SCAN+rVV10 single point on a slab in our DFT code, with a search for lower electronic states, 2 runs (64 to 68 atoms): 57 to 88 s each on 16 vCPUs (AMD EPYC).", "optB88-vdW single point on a slab in our DFT code, with a search for lower electronic states, 2 runs (64 to 68 atoms): 25 to 42 s each on 16 vCPUs (AMD EPYC).", "RPBE single point on a slab in our DFT code, with a search for lower electronic states, 2 runs (64 to 68 atoms): 15 to 24 s each on 16 vCPUs (AMD EPYC).", "searches for saddles and their ends with a learned potential, and not DFT (68 atoms): 26 s on one shared H100.", "rev-vdW-DF2 relaxation of a held top in our DFT code, with the learned potential PET-MAD choosing the steps (68 atoms): 172 s on 16 vCPUs (Intel Xeon).", "rev-vdW-DF2 force constants of an adsorbate by finite differences in our DFT code (68 atoms): 236 s on 16 vCPUs (AMD EPYC)."]}